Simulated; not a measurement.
{"formula": "Ti3NiGa2", "space_group": "P4/mmm", "property": "optical response and colour of a metal", "method": {"name": "r²SCAN", "program": "dft", "known_error": "In our tests on 21 metals, its reflectance near 633 nm missed the measured one by 4 percentage points in the median, but by 19 to 28 in copper, TiN and AuAl₂, and in an earlier test by 38 in VN."}, "notes": ["The spectrum is that of independent particles, without local fields or spin–orbit coupling. The free electrons' damping isn't calculated, but taken as 0.1 eV. The transitions between bands are smeared by 0.1 eV, and their lifetimes, which would smooth peaks and dips, are left out.", "A reflectance is a flat surface's at normal incidence, and the colour is that of its mirror reflection in daylight. They and ε are means over polarisations. The film is free-standing and has that mean ε, and the sunlight is AM1.5G. The sphere is far smaller than the wavelength, and a value for a range is a mean over photon energy.", "These are the figures of the magnetic order that is given, and can change much with that order. The plasma energy and colour can be far off if the moments are false.", "The lowest plasmon is taken as the first energy at which ε₁ rises through zero with an ε₂ under 2, or under 5 if that zero is sharp. The strongest peak of energy loss can lie far higher. Over 8 eV ε₁ often grazes zero, so the plasmon can be many eV wide, and another zero could have counted. Its energy hasn't been tested against measurement."], "caution": "The crystal's structure or ground state is in some doubt; see the notes after the results.", "values": {"unscreened_plasma_energy_of_free_electrons_eV": 3.51, "least_unscreened_plasma_energy_over_polarisations_eV": 2.36, "polarisation_of_plasmon_and_onset": "across c", "lowest_plasmon_eV": 15.63, "interband_onset_eV": null, "reflectance_percent": {"450 nm": 51, "550 nm": 50, "633 nm": 49, "650 nm": 50}, "permittivity_at_633_nm": {"ε1": 4.0, "ε2": 18}, "interband_ε2": {"0.5 eV": 63, "0.75 eV": 37, "1 eV": 31, "1.25 eV": 24, "1.5 eV": 23, "2 eV": 18, "3 eV": 15, "5 eV": 12}, "colour_CIELAB": {"L*": 76, "a*": -1, "b*": -1, "C*": 1}, "sunlight_absorbed_by_an_opaque_piece_percent": 45, "daylight_through_a_10_nm_film_percent": 23, "width_of_hyperbolic_range_eV": 0.0, "absorption_of_a_small_sphere_in_water_um2_per_um3": {"400 to 700 nm": 13, "700 to 1350 nm": 5.7}, "mean_interband_ε2_from_800_to_2500_nm": 33}, "structure": {"cell": {"a": 2.775, "c": 11.493}, "sites": [["Ti", "1a", 0, 0, 0], ["Ti", "2g", 0, 0, 0.3492], ["Ni", "1d", 0.5, 0.5, 0.5], ["Ga", "2h", 0.5, 0.5, 0.1734]], "relaxed_in": "r²SCAN", "starting_structure": "a calculated one from the Alexandria database"}, "ground_state": {"method": "r²SCAN", "program": "dft", "energy_above_hull_meV_per_atom": 72, "magnetic_order": "antiferromagnetic", "kind_of_order_is_decided_in_this_method": false}, "notes_on_the_results": {"notes": ["The free electrons' plasma energy is 3.51 eV (4.0 across c and 2.4 along c). The plasmon is given for light polarised across c, where the crystal conducts best. That polarisation's ε₁ first rises through zero at 1.32 eV, but with an ε₂ of 23 that is too damped to count as a plasmon. The lowest zero that is sharp, or has little loss, is the plasmon at 15.63 eV.", "For light polarised across c, the ε₂ of the transitions between bands is already over 1 at 0.3 eV, the lowest energy that is looked at, so no onset is given. A clear window, in which it stays under 1 just above the plasmon, is looked for only where the plasmon lies under 5 eV.", "At 633 nm, by axis, ε is 6.2 + 19i across c and −0.27 + 17i along c. Depending on the polarisation, it reflects 48% across c and 51% along c, a contrast of 3 points.", "The absorption of a small sphere of it in water has no strong, clear peak between 0.5 and 5 eV, but rises to 43 μm² per μm³ by 5 eV. The sphere's plasmon needs ε₁ near −3.5 and a small ε₂.", "From 4.30 eV to 5.11 eV, ε₁ is negative for one polarisation and positive for another, and that is the widest of several such stretches. But to count as hyperbolic it has to be larger in size than ε₂ in both, and no such range is 0.05 eV wide. Within that stretch it comes nearest at 4.96 eV, where ε is 2.2 + 14i across c and −2.2 + 8.3i along c.", "The remaining notes are on the crystal's structure and ground state.", "The magnetic order is undecided, since the lowest states are too close to rank with confidence. DFT often gives a metal weak moments that the real one lacks, so this one's may not be real."]}, "run_times": {"this_property": ["r²SCAN single point with independent-particle optics (12 atoms, 648 k-points, 178 bands, k·p interpolation between the k-points, spin-polarised): 2.1 min on 16 vCPUs (AMD EPYC)."]}}